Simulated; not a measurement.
{"formula": "RbCaIrH6", "space_group": "F-43m", "property": "Mössbauer parameters", "of": {"nucleus": "193Ir"}, "method": {"name": "r²SCAN", "program": "dft", "known_error": "In our tests its isomer shifts missed 7 measured ones by 0.12 mm/s on average, of a range of 2.5, but none was in an alloy."}, "notes": ["The parameters are for atoms at rest. They are calculated with harder PAW data than usual. Velocities are for the γ ray of 73 keV.", "The isomer shift is against Ir metal, from the density at the nucleus by a straight line that is fitted to the measured shifts of 7 sites. So few sites make the known error itself unsure, and five of them are complex ions, which we calculated in salts of our own choice.", "The line was fitted to shifts from −2.26 to +0.26 mm/s, so one outside that range may be further off.", "The values leave out spin–orbit coupling.", "The remaining notes are on the crystal's structure and ground state.", "The gap in r²SCAN is typically 20 to 30% too narrow, by our tests.", "With spin–orbit coupling a gap in r²SCAN is usually too narrow, so it needn't be nearer the real one than the gap without."], "caution": "The crystal's structure or ground state is in some doubt; see the notes after the results.", "structure": {"cell": {"a": 7.733}, "sites": [["Rb", "4a", 0, 0, 0], ["Ca", "4b", 0.5, 0.5, 0.5], ["Ir", "4c", 0.25, 0.25, 0.25], ["H", "24g", 0.0334, 0.25, 0.25]], "relaxed_in": "r²SCAN", "starting_structure": "a calculated one, made by putting other elements into a structure from the Materials Project or the Crystallography Open Database and relaxing it with the learned potential PET-OMat"}, "values": {"sites": {"Ir": {"isomer_shift_mm_per_s": 0.36, "quadrupole_splitting_mm_per_s": 0}}}, "ground_state": {"method": "r²SCAN", "program": "dft", "energy_above_hull_meV_per_atom": 70, "magnetic_order": "none"}, "notes_on_the_results": {"notes": ["By Löwdin's projections, Ir's d orbitals hold 8.08 electrons. These counts move charge from anions to cations, so they compare only between sites with like neighbours, and to about 0.03 electron.", "The remaining notes are on the crystal's structure and ground state.", "The crystal lies 70 meV per atom above another structure of this formula, one from our own calculations in space group P2_1/m."]}, "run_times": {"this_property": ["r²SCAN single point with electric field gradients (9 atoms, 7×7×7 k-mesh, 800 eV cutoff): 5 s on 4 vCPUs (AMD EPYC).", "r²SCAN single point (9 atoms, 7×7×7 k-mesh): 3 s on 4 vCPUs (AMD EPYC).", "Together these used 32 vCPU-seconds."]}}